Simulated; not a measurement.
{"formula": "C2H5N5", "space_group": "P3_1", "property": "band gap", "method": {"name": "HSE06, without phonons or spin–orbit coupling, but for the values that name the coupling", "program": "dft", "known_error": "In our tests on crystals of molecules or rare-gas atoms, HSE06's gap was 2 to 4.6 eV narrower than our G₀W₀'s and 3.8 narrower than one measured band gap, though 0.3 above one edge of absorption."}, "notes": ["HSE06's band edges were sought on its k-mesh, at points where the ground state's bands lie at or near their edges, and where its own levels pointed to a narrower gap. So a place that symmetry doesn't fix is usually taken from those bands, and is only rough.", "Coordinates of k are in the reciprocal axes of the conventional cell."], "structure": {"cell": {"a": 7.172, "c": 6.834}, "sites": [["C", "3a", 0.0141, 0.3908, 0], ["C", "3a", 0.0503, 0.4124, 0.7847], ["H", "3a", 0.0656, 0.1295, 0.7322], ["H", "3a", 0.2215, 0.5138, 0.7515], ["H", "3a", 0.2349, 0.0192, 0.2054], ["H", "3a", 0.2869, 0.1889, 0.3921], ["H", "3a", 0.5223, 0.0361, 0.3857], ["N", "3a", 0.2256, 0.0254, 0.3583], ["N", "3a", 0.2336, 0.0066, 0.775], ["N", "3a", 0.3108, 0.0344, 0.9578], ["N", "3a", 0.4624, 0.4639, 0.4438], ["N", "3a", 0.4898, 0.0292, 0.9601]], "relaxed_in": "r²SCAN+rVV10", "starting_structure": "a measured one from the Crystallography Open Database"}, "values": {"band_gap_eV": 6.71, "gap_type": "indirect", "valence_top_at": "near k = (0, 0, 0.33)", "conduction_bottom_at": "Γ", "least_direct_gap_eV": 6.76, "least_direct_gap_at": "near k = (0, 0, 0.2)", "band_gap_with_spin_orbit_eV": 6.71}, "ground_state": {"method": "r²SCAN+rVV10", "program": "dft", "energy_above_hull_meV_per_atom": 206, "band_gap_eV": 5.57, "magnetic_order": "none"}, "notes_on_the_results": {"notes": ["Spin–orbit coupling doesn't change the gap in r²SCAN on this structure, and so is taken not to change HSE06's."]}, "run_times": {"this_property": ["HSE06 single point with band energies (36 atoms, 18 k-points, bands at 4 k-points): 22 s on 16 vCPUs (AMD EPYC).", "r²SCAN single point (36 atoms, 4×4×4 k-mesh): 15 s on 4 vCPUs (Intel Xeon).", "r²SCAN single point (36 atoms, 150 k-points): 9 s on 16 vCPUs (Intel Xeon).", "r²SCAN single point with band energies, 2 runs (36 atoms, 4×4×4 k-mesh): 8 s (bands at 17 k-points) and 11 s (bands at 48 k-points) on 16 vCPUs (AMD EPYC).", "r²SCAN+SOC single point with band energies (36 atoms, 4×4×4 k-mesh, with a search for the band edges over many further k-points): 34 s on 16 vCPUs (AMD EPYC).", "Together these used 23 vCPU-minutes.", "Of these, the runs added for a study of the band edges with spin–orbit coupling (methods run: r²SCAN, r²SCAN+SOC) used 18 vCPU-minutes.", "A calculation may also rest on runs that weren't added for it."]}}